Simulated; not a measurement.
{"formula": "Na2Cu(SeO4)2", "space_group": "P-1", "property": "band gap", "method": {"name": "HSE06, without phonons or spin–orbit coupling", "program": "dft", "known_error": "In our tests on nine magnetic oxides of copper, HSE06's gap was always wider than the measured one, by 1.4 eV on average."}, "notes": ["The least direct gap is taken within one spin.", "Excitations within a partly filled d shell can absorb light far below this gap.", "Coordinates of k are in the reciprocal axes of the conventional cell.", "The remaining notes are on the crystal's structure and ground state.", "r²SCAN can choose the wrong magnetic order, or give one to a crystal that really has none."], "caution": "The crystal's structure or ground state is in some doubt; see the notes after the results.", "structure": {"cell": {"a": 4.846, "b": 5.91, "c": 7.144, "alpha": 73.47, "beta": 85.46, "gamma": 71.62}, "sites": [["Na", "2i", 0.2979, 0.2687, 0.3156], ["Cu", "1a", 0, 0, 0], ["Se", "2i", 0.3839, 0.3102, 0.7887], ["O", "2i", 0.2259, 0.6023, 0.6855], ["O", "2i", 0.2328, 0.2115, 0.0036], ["O", "2i", 0.278, 0.7062, 0.1588], ["O", "2i", 0.3771, 0.1311, 0.6541]], "relaxed_in": "r²SCAN", "starting_structure": "a calculated one from the Open Quantum Materials Database"}, "values": {"band_gap_eV": 4.15, "gap_type": "between opposite spins", "valence_top_at": "zone-boundary point k = (0.5, 0, 0)", "conduction_bottom_at": "zone-boundary point k = (0.5, 0.5, 0)", "least_direct_gap_eV": 4.68, "least_direct_gap_at": "zone-boundary point k = (0.5, 0, −0.5)", "sizes_of_the_largest_moments_within_atomic_spheres_μB": {"Cu": 0.76}}, "ground_state": {"method": "r²SCAN", "program": "dft", "energy_above_hull_meV_per_atom": 0, "band_gap_eV": 1.84, "magnetic_order": "ferromagnetic", "kind_of_order_is_decided_in_this_method": false}, "notes_on_the_results": {"notes": ["The valence top is in the majority spin, and the conduction bottom in the other.", "The remaining notes are on the crystal's structure and ground state.", "The magnetic order is undecided, since the lowest states are too close to rank with confidence.", "The gap depends on the order: in r²SCAN and on the same k-points, another state, with opposed spins and no net moment, has a gap that is 0.07 eV wider."]}, "run_times": {"this_property": ["HSE06 single point with band energies (13 atoms, 60 k-points, bands at 6 k-points, spin-polarised): 73 s on 16 vCPUs (Intel Xeon)."]}}